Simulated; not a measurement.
{"formula": "CsTmZnTe3", "space_group": "Cmcm", "property": "relaxed structure and ground state", "method": {"name": "vdW-DF3-opt2", "program": "VASP 6.6.1", "in_general": "The crystal is relaxed with density functional theory in VASP, a plane-wave PAW code, using vdW-DF3-opt2, a nonlocal van der Waals functional, with spin. DFT starts from a learned potential's guess (PET-MAD or PET-OMat) where that lies near the starting structure, and from the starting structure too where the guess goes far. A few collinear magnetic orders are tried wherever a moment survives, and the relaxation keeps the starting symmetry unless such an order lowers it. All this is at 0 K, for perfectly ordered crystals, without zero-point energy, spin–orbit coupling or a Hubbard U. VASP gives the energies, forces and stresses, and our own optimiser moves the atoms and the cell, with the stress corrected for the finite cutoff.", "caveats": ["Holding 4f in the core can leave false steps in formation energy against La and Lu, which keep it in the valence. We haven't measured them in vdW-DF3-opt2. A frozen 4f shell overstates the lanthanides' contraction. In our r²SCAN tests against measured cells, insulators' volumes were typically 2% too large with Pr or Nd and 1 to 2% too small with Dy to Tm, against 0.5% too large with Y, La or Lu.", "Spin–orbit coupling, which is left out, may narrow this gap. In our tests on 257 tellurides, pooled over methods from PBE and r²SCAN to hybrids and G₀W₀, it took 0.2 eV off the gap in the median, and up to 0.6.", "Our PAW files hold the 4f electrons of Tm in the core, as those of a trivalent ion, so its 4f moments and levels are left out unless a method treats that shell by name."]}, "notes": ["Tm is calculated as trivalent, with its 4f electrons held in the core, so their moment and levels are left out.", "Holding 4f in the core can leave false steps in formation energy against La and Lu, which keep it in the valence. We haven't measured them in vdW-DF3-opt2. A frozen 4f shell overstates the lanthanides' contraction. In our r²SCAN tests against measured cells, insulators' volumes were typically 2% too large with Pr or Nd and 1 to 2% too small with Dy to Tm, against 0.5% too large with Y, La or Lu."], "structure": {"cell": {"a": 4.351, "b": 16.617, "c": 11.485}, "sites": [["Cs", "4c", 0, 0.2539, 0.25], ["Tm", "4a", 0, 0, 0], ["Zn", "4c", 0, 0.5405, 0.25], ["Te", "4c", 0, 0.9401, 0.25], ["Te", "8f", 0, 0.3767, 0.5531]], "relaxed_in": "vdW-DF3-opt2", "starting_structure": "a measured one from the Crystallography Open Database", "before_relaxation": {"space_group": "Cmcm", "cell": {"a": 4.347, "b": 16.712, "c": 11.516}, "sites": [["Cs", "4c", 0, 0.2551, 0.25], ["Tm", "4a", 0, 0, 0], ["Zn", "4c", 0, 0.5396, 0.25], ["Te", "4c", 0, 0.9411, 0.25], ["Te", "8f", 0, 0.3784, 0.5545]]}}, "values": {"volume_Å3_per_atom": 34.6, "density_g_per_cm3": 6.0, "formation_energy_eV_per_atom": -1.089, "band_gap_eV": 1.27, "least_direct_gap_eV": 1.27, "magnetic_order_without_4f_moments": "none"}, "measured": ["Measured at 153 K: a = 4.347 Å, b = 16.712 Å and c = 11.516 Å (Yao et al., Inorganic Chemistry, 2004; COD 4312037). The relaxed volume is 0.7% smaller. In the measured cell, the relaxed fractional coordinates put every atom within 0.04 Å of its measured place."], "notes_on_the_results": {"notes": ["Relaxed CsTmZnTe₃: space group Cmcm, 12 atoms in the primitive cell, 34.60 Å³ per atom, 6.00 g/cm³", "Neighbours: Cs has 8 Te (2 at 3.78, 4 at 3.81 and 2 at 4.04 Å). Tm has 6 Te (2 at 3.04 and 4 at 3.05 Å) [TmTe₆ octahedron]. Zn has 4 Te (2 at 2.65 and 2 at 2.74 Å) [ZnTe₄ tetrahedron, angles 105 to 117°]. Te1 has 2 Zn at 2.74 Å (105° apart), 2 Tm at 3.04 Å and 2 Cs at 3.78 Å. Te2 has 1 Zn at 2.65 Å, 2 Tm at 3.05 Å and 3 Cs (2 at 3.81 and 1 at 4.04 Å). The shortest Tm–Zn distance is 3.66 Å.", "Formation energy: −1.089 eV per atom, from bcc Cs (space group Im-3m), hcp Tm (space group P6_3/mmc), hcp Zn (space group P6_3/mmc) and trigonal Te (space group P3_121).", "Magnetism: no moments survive from a start with parallel spins. Tm's 4f moment is left out, since its 4f electrons are held in the core.", "Band gap (vdW-DF3-opt2): 1.27 eV, direct, at Γ. Spin–orbit coupling, which is left out, may narrow this gap. In our tests on 257 tellurides, pooled over methods from PBE and r²SCAN to hybrids and G₀W₀, it took 0.2 eV off the gap in the median, and up to 0.6."]}, "run_times": {"this_calculation": ["VASP, vdW-DF3-opt2 single point, 2 runs (12 atoms): 64 s (20 k-points, spin-polarised, light settings) and 1.8 min (81 k-points) on 16 vCPUs.", "The learned potential PET-OMat, finite-difference Hessian to precondition DFT's relaxation (12 atoms): 11 s on 4 vCPUs (AMD EPYC).", "VASP, vdW-DF3-opt2 relaxation (12 atoms, 20 k-points, 5 steps): 4.9 min on 16 vCPUs (AMD EPYC).", "VASP, vdW-DF3-opt2 single point with band energies (12 atoms, 24 k-points, bands at 57 k-points): 2.8 min on 16 vCPUs (AMD EPYC).", "Together these used 2.8 vCPU-hours."]}}